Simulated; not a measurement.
{"series": "Quadrupole couplings: oxygen vacancies in amorphous In–Ga–Zn oxides with In:Ga = 2:1", "what_changes": "Zn's share of the cations, and the rate of cooling where the members' names differ in it", "about": "These values are gathered from the members' own records, and the series may have further members that aren't given here. A pair of members is compared in the methods that have both. The methods disagree on it if two put it in opposite orders, each by more than any stated margin, and it's otherwise too close to tell if one is within that margin. Signs are counted likewise. A percentage is null where the mean size is within the margin. Agreement between methods doesn't show that they're right.", "quantities": [{"quantity": "the mean over a film of the size of ¹¹⁵In's C_Q at a metal with a share of the trapped electrons at charge 0, in MHz", "methods_and_checks": ["Plane-wave PAW DFT in VASP 6.6.1, with the potentials In_d, Ga_d_GW, Zn, O and H, at 450 eV, in a periodic amorphous cell of about 72 metal atoms, made self-consistent at the one k-point (¼, ¼, ¼). Each run begins with a rough one in PBEsol, which in a charged cell gives a BRMIX warning, as it starts from neutral atoms. Every run is a single point at a structure that r²SCAN relaxed in our DFT code, in a cell that a learned potential had quenched. A defect's structure is a minimum from a search about one site. It needn't be the lowest there, nor its charge the stable one. The cell has one defect for about 100 O, and a uniform background cancels any charge. Its O are matched to the perfect film's by the least movement, which also names any vacant site, and a distance from the defect is from the nearest of that site and its H. r²SCAN and LAK are meta-GGAs, and HSE06 is a screened hybrid. A quadrupole coupling, as NMR sees it, is C_Q = eQV_zz/h, where V_zz is the largest principal value in size of the electric field gradient at the nucleus, with the atoms at rest and no spin. η is that tensor's asymmetry, from 0 to 1, and near 1 the sign of C_Q means little. Q is 2.85783 for ²H, −25.58 for ¹⁷O, 772 for ¹¹⁵In, 107 for ⁷¹Ga and 122 for ⁶⁷Zn, in mb (Pyykkö, Mol. Phys. 116, 1328, 2018), the last good to 8%. The cores are frozen, so their polarisation is left out. The atoms described are any H, any hydroxyl's O, the nearest metal to any H on metal and, where electrons are trapped, the nearby metal or pair of metals whose spheres gain most s electrons in r²SCAN. Beside an H, those must also match the metals that hold the electrons in our DFT code. If that leaves no O or no metal, the most changed one is added, which is that within 4 Å whose 1s level the defect moves most, up or down. In, Ga and Zn count as bonded to O within 2.65, 2.35 and 2.5 Å, and to H within 2.45, 2.2 and 2.25, and H to O within 1.3. Against PySCF's r²SCAN with all electrons in 11 small molecules, the gradients at In, Ga and Zn were on average 10 to 12% too small with the usual potentials, and 2 to 4% with semicore ones, which free the next s and p shells. With either they were about 4% too small at O, and 3% too large at H. In four cells of amorphous InGaZnO₄, semicore potentials raised In's by 10%, Ga's by 9% and Zn's by 4%. No value here is corrected for that. In five defects' cells with the usual potentials, a cutoff of 600 eV or four k-points moved an element's in r²SCAN by under 1% on average. No larger cell was tried, and no second code has repeated a film. Against seven measured couplings of Zn, Ga and O in crystalline oxides and hydroxides, r²SCAN's median miss was 20%, which misses our bar of 15%, LAK's 20% and HSE06's 18%. r²SCAN's were 20 to 26% too small at three Ga, 43% at the one Zn, and up to 17% too large at three O. With semicore potentials, which we tried afterwards, its median miss was 18%. We found none at In or H, or in a film. Sites with no such form, which can be most of them, give no value. Two sites that lead to one form count once, and a quantity is over those that have it in all its methods. The methods share their atoms, so they can agree on a difference that is only the sample's scatter."], "members": [{"member": "In:Ga:Zn = 2:1:0, cooled at 10 K/ps", "note": "Over 40 values, with a standard error of about 15. In 5, the form leaves a lasting rearrangement of the film. In 12, the form is shallow in r²SCAN, and may ionise in a larger cell. In 2, the form relaxes to another structure in HSE06.", "r²SCAN": 211.0, "LAK": 218.0, "HSE06": 225.0}, {"member": "In:Ga:Zn = 2:1:1, cooled at 10 K/ps", "note": "Over 35 values, with a standard error of about 13. In 7, the form leaves a lasting rearrangement of the film. In 3, the form is shallow in r²SCAN, and may ionise in a larger cell. In 1, the form lies over another that a wider search found at its site.", "r²SCAN": 237.0, "LAK": 243.0, "HSE06": 252.0}, {"member": "In:Ga:Zn = 4:2:3, cooled at 10 K/ps", "note": "Over 24 values, with a standard error of about 19. In 6, the form is shallow in r²SCAN, and may ionise in a larger cell. In 1, the form leaves a lasting rearrangement of the film.", "r²SCAN": 230.0, "LAK": 237.0, "HSE06": 245.0}, {"member": "In:Ga:Zn = 2:1:2, cooled at 10 K/ps", "note": "Over 20 values, with a standard error of about 21. In 5, the form is shallow in r²SCAN, and may ionise in a larger cell.", "r²SCAN": 202.0, "LAK": 206.0, "HSE06": 216.0}, {"member": "In:Ga:Zn = 2:1:3, cooled at 10 K/ps", "note": "Over 24 values, with a standard error of about 19. In 5, the form leaves a lasting rearrangement of the film. In 7, the form is shallow in r²SCAN, and may ionise in a larger cell.", "r²SCAN": 239.0, "LAK": 246.0, "HSE06": 256.0}], "agreement": {"margin": 29.0, "all methods": {"on_each_member's_sign": {"agree": 5, "disagree": 0}, "on_each_pair's_order": {"agree": 2, "disagree": 0, "too_close_to_tell": 8}}, "LAK against r²SCAN": {"on_each_member's_sign": {"agree": 5, "disagree": 0}, "on_each_pair's_order": {"agree": 2, "disagree": 0, "too_close_to_tell": 8}, "mean_difference": 6.2, "mean_absolute_difference_as_percent_of_the_mean_size": 2.8, "mean_absolute_difference_in_changes_between_members_as_percent_of_their_mean_size": null}, "HSE06 against r²SCAN": {"on_each_member's_sign": {"agree": 5, "disagree": 0}, "on_each_pair's_order": {"agree": 2, "disagree": 0, "too_close_to_tell": 8}, "mean_difference": 15.0, "mean_absolute_difference_as_percent_of_the_mean_size": 6.7, "mean_absolute_difference_in_changes_between_members_as_percent_of_their_mean_size": null}}}, {"quantity": "the mean over a film of the size of ¹¹⁵In's C_Q at the most changed metal within 4 Å at charge +2, in MHz", "methods_and_checks": ["Plane-wave PAW DFT in VASP 6.6.1, with the potentials In_d, Ga_d_GW, Zn, O and H, at 450 eV, in a periodic amorphous cell of about 72 metal atoms, made self-consistent at the one k-point (¼, ¼, ¼). Each run begins with a rough one in PBEsol, which in a charged cell gives a BRMIX warning, as it starts from neutral atoms. Every run is a single point at a structure that r²SCAN relaxed in our DFT code, in a cell that a learned potential had quenched. A defect's structure is a minimum from a search about one site. It needn't be the lowest there, nor its charge the stable one. The cell has one defect for about 100 O, and a uniform background cancels any charge. Its O are matched to the perfect film's by the least movement, which also names any vacant site, and a distance from the defect is from the nearest of that site and its H. r²SCAN and LAK are meta-GGAs, and HSE06 is a screened hybrid. A quadrupole coupling, as NMR sees it, is C_Q = eQV_zz/h, where V_zz is the largest principal value in size of the electric field gradient at the nucleus, with the atoms at rest and no spin. η is that tensor's asymmetry, from 0 to 1, and near 1 the sign of C_Q means little. Q is 2.85783 for ²H, −25.58 for ¹⁷O, 772 for ¹¹⁵In, 107 for ⁷¹Ga and 122 for ⁶⁷Zn, in mb (Pyykkö, Mol. Phys. 116, 1328, 2018), the last good to 8%. The cores are frozen, so their polarisation is left out. The atoms described are any H, any hydroxyl's O, the nearest metal to any H on metal and, where electrons are trapped, the nearby metal or pair of metals whose spheres gain most s electrons in r²SCAN. Beside an H, those must also match the metals that hold the electrons in our DFT code. If that leaves no O or no metal, the most changed one is added, which is that within 4 Å whose 1s level the defect moves most, up or down. In, Ga and Zn count as bonded to O within 2.65, 2.35 and 2.5 Å, and to H within 2.45, 2.2 and 2.25, and H to O within 1.3. Against PySCF's r²SCAN with all electrons in 11 small molecules, the gradients at In, Ga and Zn were on average 10 to 12% too small with the usual potentials, and 2 to 4% with semicore ones, which free the next s and p shells. With either they were about 4% too small at O, and 3% too large at H. In four cells of amorphous InGaZnO₄, semicore potentials raised In's by 10%, Ga's by 9% and Zn's by 4%. No value here is corrected for that. In five defects' cells with the usual potentials, a cutoff of 600 eV or four k-points moved an element's in r²SCAN by under 1% on average. No larger cell was tried, and no second code has repeated a film. Against seven measured couplings of Zn, Ga and O in crystalline oxides and hydroxides, r²SCAN's median miss was 20%, which misses our bar of 15%, LAK's 20% and HSE06's 18%. r²SCAN's were 20 to 26% too small at three Ga, 43% at the one Zn, and up to 17% too large at three O. With semicore potentials, which we tried afterwards, its median miss was 18%. We found none at In or H, or in a film. Sites with no such form, which can be most of them, give no value. Two sites that lead to one form count once, and a quantity is over those that have it in all its methods. The methods share their atoms, so they can agree on a difference that is only the sample's scatter."], "members": [{"member": "In:Ga:Zn = 2:1:0, cooled at 10 K/ps", "note": "Over 21 values, with a standard error of about 19. In 6, the form leaves a lasting rearrangement of the film. In 4, the form lies over another that a wider search found at its site.", "r²SCAN": 268.0, "LAK": 265.0, "HSE06": 283.0}, {"member": "In:Ga:Zn = 2:1:1, cooled at 10 K/ps", "note": "Over 17 values, with a standard error of about 24. In 6, the form leaves a lasting rearrangement of the film. In 1, the form lies over another that a wider search found at its site.", "r²SCAN": 284.0, "LAK": 280.0, "HSE06": 300.0}, {"member": "In:Ga:Zn = 4:2:3, cooled at 10 K/ps", "note": "Over 11 values, with a standard error of about 17. In 3, the form leaves a lasting rearrangement of the film. In 1, the form lies over another that a wider search found at its site.", "r²SCAN": 243.0, "LAK": 240.0, "HSE06": 260.0}, {"member": "In:Ga:Zn = 2:1:2, cooled at 10 K/ps", "note": "Over 15 values, with a standard error of about 31. In 6, the form leaves a lasting rearrangement of the film. In 3, the form lies over another that a wider search found at its site.", "r²SCAN": 318.0, "LAK": 313.0, "HSE06": 338.0}, {"member": "In:Ga:Zn = 2:1:3, cooled at 10 K/ps", "note": "Over 13 values, with a standard error of about 39. In 1, the form lies over another that a wider search found at its site. In 2, the form leaves a lasting rearrangement of the film.", "r²SCAN": 312.0, "LAK": 308.0, "HSE06": 331.0}], "agreement": {"margin": 55.0, "all methods": {"on_each_member's_sign": {"agree": 5, "disagree": 0}, "on_each_pair's_order": {"agree": 2, "disagree": 0, "too_close_to_tell": 8}}, "LAK against r²SCAN": {"on_each_member's_sign": {"agree": 5, "disagree": 0}, "on_each_pair's_order": {"agree": 2, "disagree": 0, "too_close_to_tell": 8}, "mean_absolute_difference_as_percent_of_the_mean_size": 1.3, "mean_absolute_difference_in_changes_between_members_as_percent_of_their_mean_size": null}, "HSE06 against r²SCAN": {"on_each_member's_sign": {"agree": 5, "disagree": 0}, "on_each_pair's_order": {"agree": 2, "disagree": 0, "too_close_to_tell": 8}, "mean_difference": 17.4, "mean_absolute_difference_as_percent_of_the_mean_size": 6.1, "mean_absolute_difference_in_changes_between_members_as_percent_of_their_mean_size": null}}}, {"quantity": "the mean over a film of the size of ¹⁷O's C_Q at the most changed O within 4 Å at charge +2, in MHz", "methods_and_checks": ["Plane-wave PAW DFT in VASP 6.6.1, with the potentials In_d, Ga_d_GW, Zn, O and H, at 450 eV, in a periodic amorphous cell of about 72 metal atoms, made self-consistent at the one k-point (¼, ¼, ¼). Each run begins with a rough one in PBEsol, which in a charged cell gives a BRMIX warning, as it starts from neutral atoms. Every run is a single point at a structure that r²SCAN relaxed in our DFT code, in a cell that a learned potential had quenched. A defect's structure is a minimum from a search about one site. It needn't be the lowest there, nor its charge the stable one. The cell has one defect for about 100 O, and a uniform background cancels any charge. Its O are matched to the perfect film's by the least movement, which also names any vacant site, and a distance from the defect is from the nearest of that site and its H. r²SCAN and LAK are meta-GGAs, and HSE06 is a screened hybrid. A quadrupole coupling, as NMR sees it, is C_Q = eQV_zz/h, where V_zz is the largest principal value in size of the electric field gradient at the nucleus, with the atoms at rest and no spin. η is that tensor's asymmetry, from 0 to 1, and near 1 the sign of C_Q means little. Q is 2.85783 for ²H, −25.58 for ¹⁷O, 772 for ¹¹⁵In, 107 for ⁷¹Ga and 122 for ⁶⁷Zn, in mb (Pyykkö, Mol. Phys. 116, 1328, 2018), the last good to 8%. The cores are frozen, so their polarisation is left out. The atoms described are any H, any hydroxyl's O, the nearest metal to any H on metal and, where electrons are trapped, the nearby metal or pair of metals whose spheres gain most s electrons in r²SCAN. Beside an H, those must also match the metals that hold the electrons in our DFT code. If that leaves no O or no metal, the most changed one is added, which is that within 4 Å whose 1s level the defect moves most, up or down. In, Ga and Zn count as bonded to O within 2.65, 2.35 and 2.5 Å, and to H within 2.45, 2.2 and 2.25, and H to O within 1.3. Against PySCF's r²SCAN with all electrons in 11 small molecules, the gradients at In, Ga and Zn were on average 10 to 12% too small with the usual potentials, and 2 to 4% with semicore ones, which free the next s and p shells. With either they were about 4% too small at O, and 3% too large at H. In four cells of amorphous InGaZnO₄, semicore potentials raised In's by 10%, Ga's by 9% and Zn's by 4%. No value here is corrected for that. In five defects' cells with the usual potentials, a cutoff of 600 eV or four k-points moved an element's in r²SCAN by under 1% on average. No larger cell was tried, and no second code has repeated a film. Against seven measured couplings of Zn, Ga and O in crystalline oxides and hydroxides, r²SCAN's median miss was 20%, which misses our bar of 15%, LAK's 20% and HSE06's 18%. r²SCAN's were 20 to 26% too small at three Ga, 43% at the one Zn, and up to 17% too large at three O. With semicore potentials, which we tried afterwards, its median miss was 18%. We found none at In or H, or in a film. Sites with no such form, which can be most of them, give no value. Two sites that lead to one form count once, and a quantity is over those that have it in all its methods. The methods share their atoms, so they can agree on a difference that is only the sample's scatter."], "members": [{"member": "In:Ga:Zn = 2:1:0, cooled at 10 K/ps", "note": "Over 35 values, with a standard error of about 0.23. In 12, the form leaves a lasting rearrangement of the film. In 2, the form relaxes to another structure in HSE06. In 9, the form lies over another that a wider search found at its site.", "r²SCAN": 4.2, "LAK": 3.94, "HSE06": 4.38}, {"member": "In:Ga:Zn = 2:1:1, cooled at 10 K/ps", "note": "Over 34 values, with a standard error of about 0.24. In 4, the form lies over another that a wider search found at its site. In 1, the form relaxes to another structure in HSE06. In 16, the form leaves a lasting rearrangement of the film.", "r²SCAN": 3.49, "LAK": 3.28}, {"member": "In:Ga:Zn = 4:2:3, cooled at 10 K/ps", "note": "Over 24 values, with a standard error of about 0.28. In 3, the form relaxes to another structure in HSE06. In 4, the form leaves a lasting rearrangement of the film. In 2, the form lies over another that a wider search found at its site.", "r²SCAN": 3.42, "LAK": 3.2, "HSE06": 3.59}, {"member": "In:Ga:Zn = 2:1:2, cooled at 10 K/ps", "note": "Over 31 values, with a standard error of about 0.25. In 12, the form leaves a lasting rearrangement of the film. In 7, the form lies over another that a wider search found at its site."}, {"member": "In:Ga:Zn = 2:1:3, cooled at 10 K/ps", "note": "Over 30 values, with a standard error of about 0.25. In 10, the form leaves a lasting rearrangement of the film. In 6, the form lies over another that a wider search found at its site.", "r²SCAN": 2.83, "LAK": 2.7, "HSE06": 2.94}]}, {"quantity": "the mean over a film of the size of ¹⁷O's C_Q at the most changed O within 4 Å at charge 0, in MHz", "methods_and_checks": ["Plane-wave PAW DFT in VASP 6.6.1, with the potentials In_d, Ga_d_GW, Zn, O and H, at 450 eV, in a periodic amorphous cell of about 72 metal atoms, made self-consistent at the one k-point (¼, ¼, ¼). Each run begins with a rough one in PBEsol, which in a charged cell gives a BRMIX warning, as it starts from neutral atoms. Every run is a single point at a structure that r²SCAN relaxed in our DFT code, in a cell that a learned potential had quenched. A defect's structure is a minimum from a search about one site. It needn't be the lowest there, nor its charge the stable one. The cell has one defect for about 100 O, and a uniform background cancels any charge. Its O are matched to the perfect film's by the least movement, which also names any vacant site, and a distance from the defect is from the nearest of that site and its H. r²SCAN and LAK are meta-GGAs, and HSE06 is a screened hybrid. A quadrupole coupling, as NMR sees it, is C_Q = eQV_zz/h, where V_zz is the largest principal value in size of the electric field gradient at the nucleus, with the atoms at rest and no spin. η is that tensor's asymmetry, from 0 to 1, and near 1 the sign of C_Q means little. Q is 2.85783 for ²H, −25.58 for ¹⁷O, 772 for ¹¹⁵In, 107 for ⁷¹Ga and 122 for ⁶⁷Zn, in mb (Pyykkö, Mol. Phys. 116, 1328, 2018), the last good to 8%. The cores are frozen, so their polarisation is left out. The atoms described are any H, any hydroxyl's O, the nearest metal to any H on metal and, where electrons are trapped, the nearby metal or pair of metals whose spheres gain most s electrons in r²SCAN. Beside an H, those must also match the metals that hold the electrons in our DFT code. If that leaves no O or no metal, the most changed one is added, which is that within 4 Å whose 1s level the defect moves most, up or down. In, Ga and Zn count as bonded to O within 2.65, 2.35 and 2.5 Å, and to H within 2.45, 2.2 and 2.25, and H to O within 1.3. Against PySCF's r²SCAN with all electrons in 11 small molecules, the gradients at In, Ga and Zn were on average 10 to 12% too small with the usual potentials, and 2 to 4% with semicore ones, which free the next s and p shells. With either they were about 4% too small at O, and 3% too large at H. In four cells of amorphous InGaZnO₄, semicore potentials raised In's by 10%, Ga's by 9% and Zn's by 4%. No value here is corrected for that. In five defects' cells with the usual potentials, a cutoff of 600 eV or four k-points moved an element's in r²SCAN by under 1% on average. No larger cell was tried, and no second code has repeated a film. Against seven measured couplings of Zn, Ga and O in crystalline oxides and hydroxides, r²SCAN's median miss was 20%, which misses our bar of 15%, LAK's 20% and HSE06's 18%. r²SCAN's were 20 to 26% too small at three Ga, 43% at the one Zn, and up to 17% too large at three O. With semicore potentials, which we tried afterwards, its median miss was 18%. We found none at In or H, or in a film. Sites with no such form, which can be most of them, give no value. Two sites that lead to one form count once, and a quantity is over those that have it in all its methods. The methods share their atoms, so they can agree on a difference that is only the sample's scatter."], "members": [{"member": "In:Ga:Zn = 2:1:0, cooled at 10 K/ps", "note": "Over 29 values, with a standard error of about 0.21. In 5, the form leaves a lasting rearrangement of the film. In 8, the form is shallow in r²SCAN, and may ionise in a larger cell. In 2, the form relaxes to another structure in HSE06.", "r²SCAN": 3.68, "LAK": 3.48, "HSE06": 3.82}, {"member": "In:Ga:Zn = 2:1:1, cooled at 10 K/ps", "note": "Over 33 values, with a standard error of about 0.20. In 4, the form leaves a lasting rearrangement of the film. In 3, the form is shallow in r²SCAN, and may ionise in a larger cell. In 1, the form lies over another that a wider search found at its site.", "r²SCAN": 3.2, "LAK": 3.01, "HSE06": 3.35}, {"member": "In:Ga:Zn = 4:2:3, cooled at 10 K/ps", "note": "Over 23 values, with a standard error of about 0.22. In 5, the form is shallow in r²SCAN, and may ionise in a larger cell. In 1, the form leaves a lasting rearrangement of the film.", "r²SCAN": 3.27, "LAK": 3.07, "HSE06": 3.43}, {"member": "In:Ga:Zn = 2:1:2, cooled at 10 K/ps", "note": "Over 27 values, with a standard error of about 0.25. In 5, the form is shallow in r²SCAN, and may ionise in a larger cell. In 1, the form leaves a lasting rearrangement of the film.", "r²SCAN": 3.54, "LAK": 3.32, "HSE06": 3.7}, {"member": "In:Ga:Zn = 2:1:3, cooled at 10 K/ps", "note": "Over 27 values, with a standard error of about 0.23. In 5, the form leaves a lasting rearrangement of the film. In 7, the form is shallow in r²SCAN, and may ionise in a larger cell.", "r²SCAN": 3.09, "LAK": 2.9, "HSE06": 3.22}], "agreement": {"margin": 0.35, "all methods": {"on_each_member's_sign": {"agree": 5, "disagree": 0}, "on_each_pair's_order": {"agree": 4, "disagree": 0, "too_close_to_tell": 6}}, "LAK against r²SCAN": {"on_each_member's_sign": {"agree": 5, "disagree": 0}, "on_each_pair's_order": {"agree": 4, "disagree": 0, "too_close_to_tell": 6}, "mean_difference": -0.2, "mean_absolute_difference_as_percent_of_the_mean_size": 6.0, "mean_absolute_difference_in_changes_between_members_as_percent_of_their_mean_size": null}, "HSE06 against r²SCAN": {"on_each_member's_sign": {"agree": 5, "disagree": 0}, "on_each_pair's_order": {"agree": 4, "disagree": 0, "too_close_to_tell": 6}, "mean_difference": 0.148, "mean_absolute_difference_as_percent_of_the_mean_size": 4.4, "mean_absolute_difference_in_changes_between_members_as_percent_of_their_mean_size": null}}}, {"quantity": "the mean over a film of the size of ⁷¹Ga's C_Q at a metal with a share of the trapped electrons at charge 0, in MHz", "methods_and_checks": ["Plane-wave PAW DFT in VASP 6.6.1, with the potentials In_d, Ga_d_GW, Zn, O and H, at 450 eV, in a periodic amorphous cell of about 72 metal atoms, made self-consistent at the one k-point (¼, ¼, ¼). Each run begins with a rough one in PBEsol, which in a charged cell gives a BRMIX warning, as it starts from neutral atoms. Every run is a single point at a structure that r²SCAN relaxed in our DFT code, in a cell that a learned potential had quenched. A defect's structure is a minimum from a search about one site. It needn't be the lowest there, nor its charge the stable one. The cell has one defect for about 100 O, and a uniform background cancels any charge. Its O are matched to the perfect film's by the least movement, which also names any vacant site, and a distance from the defect is from the nearest of that site and its H. r²SCAN and LAK are meta-GGAs, and HSE06 is a screened hybrid. A quadrupole coupling, as NMR sees it, is C_Q = eQV_zz/h, where V_zz is the largest principal value in size of the electric field gradient at the nucleus, with the atoms at rest and no spin. η is that tensor's asymmetry, from 0 to 1, and near 1 the sign of C_Q means little. Q is 2.85783 for ²H, −25.58 for ¹⁷O, 772 for ¹¹⁵In, 107 for ⁷¹Ga and 122 for ⁶⁷Zn, in mb (Pyykkö, Mol. Phys. 116, 1328, 2018), the last good to 8%. The cores are frozen, so their polarisation is left out. The atoms described are any H, any hydroxyl's O, the nearest metal to any H on metal and, where electrons are trapped, the nearby metal or pair of metals whose spheres gain most s electrons in r²SCAN. Beside an H, those must also match the metals that hold the electrons in our DFT code. If that leaves no O or no metal, the most changed one is added, which is that within 4 Å whose 1s level the defect moves most, up or down. In, Ga and Zn count as bonded to O within 2.65, 2.35 and 2.5 Å, and to H within 2.45, 2.2 and 2.25, and H to O within 1.3. Against PySCF's r²SCAN with all electrons in 11 small molecules, the gradients at In, Ga and Zn were on average 10 to 12% too small with the usual potentials, and 2 to 4% with semicore ones, which free the next s and p shells. With either they were about 4% too small at O, and 3% too large at H. In four cells of amorphous InGaZnO₄, semicore potentials raised In's by 10%, Ga's by 9% and Zn's by 4%. No value here is corrected for that. In five defects' cells with the usual potentials, a cutoff of 600 eV or four k-points moved an element's in r²SCAN by under 1% on average. No larger cell was tried, and no second code has repeated a film. Against seven measured couplings of Zn, Ga and O in crystalline oxides and hydroxides, r²SCAN's median miss was 20%, which misses our bar of 15%, LAK's 20% and HSE06's 18%. r²SCAN's were 20 to 26% too small at three Ga, 43% at the one Zn, and up to 17% too large at three O. With semicore potentials, which we tried afterwards, its median miss was 18%. We found none at In or H, or in a film. Sites with no such form, which can be most of them, give no value. Two sites that lead to one form count once, and a quantity is over those that have it in all its methods. The methods share their atoms, so they can agree on a difference that is only the sample's scatter."], "members": [{"member": "In:Ga:Zn = 2:1:0, cooled at 10 K/ps", "note": "Over 16 values, with a standard error of about 1.4. In 5, the form leaves a lasting rearrangement of the film. In 3, the form is shallow in r²SCAN, and may ionise in a larger cell. In 2, the form relaxes to another structure in HSE06.", "r²SCAN": 16.4, "LAK": 17.2, "HSE06": 17.0}, {"member": "In:Ga:Zn = 2:1:1, cooled at 10 K/ps", "note": "Over 21 values, with a standard error of about 1.2. In 1, the form is shallow in r²SCAN, and may ionise in a larger cell.", "r²SCAN": 19.4, "LAK": 20.1, "HSE06": 20.2}, {"member": "In:Ga:Zn = 4:2:3, cooled at 10 K/ps", "note": "Over 11 values, with a standard error of about 1.9. In 2, the form is shallow in r²SCAN, and may ionise in a larger cell.", "r²SCAN": 17.6, "LAK": 18.3}, {"member": "In:Ga:Zn = 2:1:2, cooled at 10 K/ps", "note": "Over 15 values, with a standard error of about 1.2. In 1, the form is shallow in r²SCAN, and may ionise in a larger cell. In 1, the form leaves a lasting rearrangement of the film.", "r²SCAN": 17.6, "LAK": 18.7}, {"member": "In:Ga:Zn = 2:1:3, cooled at 10 K/ps", "note": "Over 7 values, with a standard error of about 1.9. In 2, the form is shallow in r²SCAN, and may ionise in a larger cell."}]}, {"quantity": "the mean over a film of the size of ⁷¹Ga's C_Q at the most changed metal within 4 Å at charge +2, in MHz", "methods_and_checks": ["Plane-wave PAW DFT in VASP 6.6.1, with the potentials In_d, Ga_d_GW, Zn, O and H, at 450 eV, in a periodic amorphous cell of about 72 metal atoms, made self-consistent at the one k-point (¼, ¼, ¼). Each run begins with a rough one in PBEsol, which in a charged cell gives a BRMIX warning, as it starts from neutral atoms. Every run is a single point at a structure that r²SCAN relaxed in our DFT code, in a cell that a learned potential had quenched. A defect's structure is a minimum from a search about one site. It needn't be the lowest there, nor its charge the stable one. The cell has one defect for about 100 O, and a uniform background cancels any charge. Its O are matched to the perfect film's by the least movement, which also names any vacant site, and a distance from the defect is from the nearest of that site and its H. r²SCAN and LAK are meta-GGAs, and HSE06 is a screened hybrid. A quadrupole coupling, as NMR sees it, is C_Q = eQV_zz/h, where V_zz is the largest principal value in size of the electric field gradient at the nucleus, with the atoms at rest and no spin. η is that tensor's asymmetry, from 0 to 1, and near 1 the sign of C_Q means little. Q is 2.85783 for ²H, −25.58 for ¹⁷O, 772 for ¹¹⁵In, 107 for ⁷¹Ga and 122 for ⁶⁷Zn, in mb (Pyykkö, Mol. Phys. 116, 1328, 2018), the last good to 8%. The cores are frozen, so their polarisation is left out. The atoms described are any H, any hydroxyl's O, the nearest metal to any H on metal and, where electrons are trapped, the nearby metal or pair of metals whose spheres gain most s electrons in r²SCAN. Beside an H, those must also match the metals that hold the electrons in our DFT code. If that leaves no O or no metal, the most changed one is added, which is that within 4 Å whose 1s level the defect moves most, up or down. In, Ga and Zn count as bonded to O within 2.65, 2.35 and 2.5 Å, and to H within 2.45, 2.2 and 2.25, and H to O within 1.3. Against PySCF's r²SCAN with all electrons in 11 small molecules, the gradients at In, Ga and Zn were on average 10 to 12% too small with the usual potentials, and 2 to 4% with semicore ones, which free the next s and p shells. With either they were about 4% too small at O, and 3% too large at H. In four cells of amorphous InGaZnO₄, semicore potentials raised In's by 10%, Ga's by 9% and Zn's by 4%. No value here is corrected for that. In five defects' cells with the usual potentials, a cutoff of 600 eV or four k-points moved an element's in r²SCAN by under 1% on average. No larger cell was tried, and no second code has repeated a film. Against seven measured couplings of Zn, Ga and O in crystalline oxides and hydroxides, r²SCAN's median miss was 20%, which misses our bar of 15%, LAK's 20% and HSE06's 18%. r²SCAN's were 20 to 26% too small at three Ga, 43% at the one Zn, and up to 17% too large at three O. With semicore potentials, which we tried afterwards, its median miss was 18%. We found none at In or H, or in a film. Sites with no such form, which can be most of them, give no value. Two sites that lead to one form count once, and a quantity is over those that have it in all its methods. The methods share their atoms, so they can agree on a difference that is only the sample's scatter."], "members": [{"member": "In:Ga:Zn = 2:1:0, cooled at 10 K/ps", "note": "Over 14 values, with a standard error of about 2.0. In 6, the form leaves a lasting rearrangement of the film. In 2, the form relaxes to another structure in HSE06. In 5, the form lies over another that a wider search found at its site.", "r²SCAN": 21.6, "LAK": 21.7, "HSE06": 22.4}, {"member": "In:Ga:Zn = 2:1:1, cooled at 10 K/ps", "note": "Over 5 values, with a standard error of about 5.6. In 3, the form leaves a lasting rearrangement of the film. In 2, the form lies over another that a wider search found at its site.", "r²SCAN": 25.6, "LAK": 25.7, "HSE06": 26.5}, {"member": "In:Ga:Zn = 2:1:2, cooled at 10 K/ps", "note": "Over 4 values, with a standard error of about 4.1. In 3, the form lies over another that a wider search found at its site. In 1, the form leaves a lasting rearrangement of the film.", "r²SCAN": 22.7, "LAK": 22.7, "HSE06": 23.6}], "agreement": {"margin": 8.0, "all methods": {"on_each_member's_sign": {"agree": 3, "disagree": 0}, "on_each_pair's_order": {"agree": 0, "disagree": 0, "too_close_to_tell": 3}}, "LAK against r²SCAN": {"on_each_member's_sign": {"agree": 3, "disagree": 0}, "on_each_pair's_order": {"agree": 0, "disagree": 0, "too_close_to_tell": 3}, "mean_difference": 0.0667, "mean_absolute_difference_as_percent_of_the_mean_size": 0.3, "mean_absolute_difference_in_changes_between_members_as_percent_of_their_mean_size": null}, "HSE06 against r²SCAN": {"on_each_member's_sign": {"agree": 3, "disagree": 0}, "on_each_pair's_order": {"agree": 0, "disagree": 0, "too_close_to_tell": 3}, "mean_difference": 0.867, "mean_absolute_difference_as_percent_of_the_mean_size": 3.7, "mean_absolute_difference_in_changes_between_members_as_percent_of_their_mean_size": null}}}, {"quantity": "the mean over a film of the size of ⁶⁷Zn's C_Q at a metal with a share of the trapped electrons at charge 0, in MHz", "methods_and_checks": ["Plane-wave PAW DFT in VASP 6.6.1, with the potentials In_d, Ga_d_GW, Zn, O and H, at 450 eV, in a periodic amorphous cell of about 72 metal atoms, made self-consistent at the one k-point (¼, ¼, ¼). Each run begins with a rough one in PBEsol, which in a charged cell gives a BRMIX warning, as it starts from neutral atoms. Every run is a single point at a structure that r²SCAN relaxed in our DFT code, in a cell that a learned potential had quenched. A defect's structure is a minimum from a search about one site. It needn't be the lowest there, nor its charge the stable one. The cell has one defect for about 100 O, and a uniform background cancels any charge. Its O are matched to the perfect film's by the least movement, which also names any vacant site, and a distance from the defect is from the nearest of that site and its H. r²SCAN and LAK are meta-GGAs, and HSE06 is a screened hybrid. A quadrupole coupling, as NMR sees it, is C_Q = eQV_zz/h, where V_zz is the largest principal value in size of the electric field gradient at the nucleus, with the atoms at rest and no spin. η is that tensor's asymmetry, from 0 to 1, and near 1 the sign of C_Q means little. Q is 2.85783 for ²H, −25.58 for ¹⁷O, 772 for ¹¹⁵In, 107 for ⁷¹Ga and 122 for ⁶⁷Zn, in mb (Pyykkö, Mol. Phys. 116, 1328, 2018), the last good to 8%. The cores are frozen, so their polarisation is left out. The atoms described are any H, any hydroxyl's O, the nearest metal to any H on metal and, where electrons are trapped, the nearby metal or pair of metals whose spheres gain most s electrons in r²SCAN. Beside an H, those must also match the metals that hold the electrons in our DFT code. If that leaves no O or no metal, the most changed one is added, which is that within 4 Å whose 1s level the defect moves most, up or down. In, Ga and Zn count as bonded to O within 2.65, 2.35 and 2.5 Å, and to H within 2.45, 2.2 and 2.25, and H to O within 1.3. Against PySCF's r²SCAN with all electrons in 11 small molecules, the gradients at In, Ga and Zn were on average 10 to 12% too small with the usual potentials, and 2 to 4% with semicore ones, which free the next s and p shells. With either they were about 4% too small at O, and 3% too large at H. In four cells of amorphous InGaZnO₄, semicore potentials raised In's by 10%, Ga's by 9% and Zn's by 4%. No value here is corrected for that. In five defects' cells with the usual potentials, a cutoff of 600 eV or four k-points moved an element's in r²SCAN by under 1% on average. No larger cell was tried, and no second code has repeated a film. Against seven measured couplings of Zn, Ga and O in crystalline oxides and hydroxides, r²SCAN's median miss was 20%, which misses our bar of 15%, LAK's 20% and HSE06's 18%. r²SCAN's were 20 to 26% too small at three Ga, 43% at the one Zn, and up to 17% too large at three O. With semicore potentials, which we tried afterwards, its median miss was 18%. We found none at In or H, or in a film. Sites with no such form, which can be most of them, give no value. Two sites that lead to one form count once, and a quantity is over those that have it in all its methods. The methods share their atoms, so they can agree on a difference that is only the sample's scatter."], "members": [{"member": "In:Ga:Zn = 2:1:1, cooled at 10 K/ps", "note": "Over 6 values, with a standard error of about 4.7. In 2, the form is shallow in r²SCAN, and may ionise in a larger cell. In 1, the form lies over another that a wider search found at its site."}, {"member": "In:Ga:Zn = 2:1:2, cooled at 10 K/ps", "note": "Over 11 values, with a standard error of about 3.0. In 1, the form is shallow in r²SCAN, and may ionise in a larger cell. In 1, the form leaves a lasting rearrangement of the film.", "r²SCAN": 23.6, "LAK": 24.4, "HSE06": 24.4}, {"member": "In:Ga:Zn = 2:1:3, cooled at 10 K/ps", "note": "Over 7 values, with a standard error of about 4.8. In 1, the form is shallow in r²SCAN, and may ionise in a larger cell. In 2, the form leaves a lasting rearrangement of the film.", "r²SCAN": 23.7, "LAK": 24.5, "HSE06": 24.6}]}, {"quantity": "the mean over a film of the size of ⁶⁷Zn's C_Q at the most changed metal within 4 Å at charge +2, in MHz", "methods_and_checks": ["Plane-wave PAW DFT in VASP 6.6.1, with the potentials In_d, Ga_d_GW, Zn, O and H, at 450 eV, in a periodic amorphous cell of about 72 metal atoms, made self-consistent at the one k-point (¼, ¼, ¼). Each run begins with a rough one in PBEsol, which in a charged cell gives a BRMIX warning, as it starts from neutral atoms. Every run is a single point at a structure that r²SCAN relaxed in our DFT code, in a cell that a learned potential had quenched. A defect's structure is a minimum from a search about one site. It needn't be the lowest there, nor its charge the stable one. The cell has one defect for about 100 O, and a uniform background cancels any charge. Its O are matched to the perfect film's by the least movement, which also names any vacant site, and a distance from the defect is from the nearest of that site and its H. r²SCAN and LAK are meta-GGAs, and HSE06 is a screened hybrid. A quadrupole coupling, as NMR sees it, is C_Q = eQV_zz/h, where V_zz is the largest principal value in size of the electric field gradient at the nucleus, with the atoms at rest and no spin. η is that tensor's asymmetry, from 0 to 1, and near 1 the sign of C_Q means little. Q is 2.85783 for ²H, −25.58 for ¹⁷O, 772 for ¹¹⁵In, 107 for ⁷¹Ga and 122 for ⁶⁷Zn, in mb (Pyykkö, Mol. Phys. 116, 1328, 2018), the last good to 8%. The cores are frozen, so their polarisation is left out. The atoms described are any H, any hydroxyl's O, the nearest metal to any H on metal and, where electrons are trapped, the nearby metal or pair of metals whose spheres gain most s electrons in r²SCAN. Beside an H, those must also match the metals that hold the electrons in our DFT code. If that leaves no O or no metal, the most changed one is added, which is that within 4 Å whose 1s level the defect moves most, up or down. In, Ga and Zn count as bonded to O within 2.65, 2.35 and 2.5 Å, and to H within 2.45, 2.2 and 2.25, and H to O within 1.3. Against PySCF's r²SCAN with all electrons in 11 small molecules, the gradients at In, Ga and Zn were on average 10 to 12% too small with the usual potentials, and 2 to 4% with semicore ones, which free the next s and p shells. With either they were about 4% too small at O, and 3% too large at H. In four cells of amorphous InGaZnO₄, semicore potentials raised In's by 10%, Ga's by 9% and Zn's by 4%. No value here is corrected for that. In five defects' cells with the usual potentials, a cutoff of 600 eV or four k-points moved an element's in r²SCAN by under 1% on average. No larger cell was tried, and no second code has repeated a film. Against seven measured couplings of Zn, Ga and O in crystalline oxides and hydroxides, r²SCAN's median miss was 20%, which misses our bar of 15%, LAK's 20% and HSE06's 18%. r²SCAN's were 20 to 26% too small at three Ga, 43% at the one Zn, and up to 17% too large at three O. With semicore potentials, which we tried afterwards, its median miss was 18%. We found none at In or H, or in a film. Sites with no such form, which can be most of them, give no value. Two sites that lead to one form count once, and a quantity is over those that have it in all its methods. The methods share their atoms, so they can agree on a difference that is only the sample's scatter."], "members": [{"member": "In:Ga:Zn = 2:1:1, cooled at 10 K/ps", "note": "Over 12 values, with a standard error of about 4.1. In 1, the form lies over another that a wider search found at its site. In 1, the form relaxes to another structure in HSE06. In 7, the form leaves a lasting rearrangement of the film.", "r²SCAN": 32.9, "LAK": 33.4, "HSE06": 33.7}, {"member": "In:Ga:Zn = 4:2:3, cooled at 10 K/ps", "note": "Over 11 values, with a standard error of about 4.6. In 2, the form relaxes to another structure in HSE06. In 1, the form leaves a lasting rearrangement of the film.", "r²SCAN": 35.7, "LAK": 36.4, "HSE06": 36.1}, {"member": "In:Ga:Zn = 2:1:2, cooled at 10 K/ps", "note": "Over 12 values, with a standard error of about 3.9. In 5, the form leaves a lasting rearrangement of the film. In 1, the form lies over another that a wider search found at its site.", "r²SCAN": 29.2, "LAK": 29.6, "HSE06": 29.9}, {"member": "In:Ga:Zn = 2:1:3, cooled at 10 K/ps", "note": "Over 17 values, with a standard error of about 3.4. In 8, the form leaves a lasting rearrangement of the film. In 5, the form lies over another that a wider search found at its site.", "r²SCAN": 33.8, "LAK": 34.5, "HSE06": 34.6}], "agreement": {"margin": 6.5, "all methods": {"on_each_member's_sign": {"agree": 4, "disagree": 0}, "on_each_pair's_order": {"agree": 0, "disagree": 0, "too_close_to_tell": 6}}, "LAK against r²SCAN": {"on_each_member's_sign": {"agree": 4, "disagree": 0}, "on_each_pair's_order": {"agree": 0, "disagree": 0, "too_close_to_tell": 6}, "mean_difference": 0.575, "mean_absolute_difference_as_percent_of_the_mean_size": 1.7, "mean_absolute_difference_in_changes_between_members_as_percent_of_their_mean_size": null}, "HSE06 against r²SCAN": {"on_each_member's_sign": {"agree": 4, "disagree": 0}, "on_each_pair's_order": {"agree": 0, "disagree": 0, "too_close_to_tell": 6}, "mean_difference": 0.675, "mean_absolute_difference_as_percent_of_the_mean_size": 2.1, "mean_absolute_difference_in_changes_between_members_as_percent_of_their_mean_size": null}}}]}